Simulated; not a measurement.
{"material": "RuAl(110) on TiSi₂(001) (C54 structure)", "family": "metal films on ceramics with which they would react", "design": {"metal": "RuAl(110)", "substrate": "TiSi2(001)"}, "interface": "RuAl(110) on TiSi₂(001) (C54 structure)", "metal_structure": "caesium chloride", "model": "A clean film on a clean face, at 0 K. It is strained to a common cell with at least six of its atoms to a layer, and never to a smaller one or a multiple of that, even where the two lattices match, so it usually meets the face at many different sites. The work of adhesion is the work to part them, or twice the metal's surface energy if that is less. The contact angle follows from it by the Young–Dupré equation.", "method": "r²SCAN+rVV10 with PAW at 450 eV, in the DFT code. The learned potential PET-MAD searched for the face's reconstruction and the film's placing, and DFT relaxed the lowest that it found, with the ceramic's lower half held and the film's outer layers rigid. There is no dipole correction. Each material's crystal and surface energy, and an insulator's band edges, were calculated once beforehand, and aren't among this design's timed runs.", "check_against_measurements": {"summary": "This method failed its check. On 45 pairs that would react, changes in the work of adhesion were 1.3 J/m² from those of liquid drops, mostly read at second hand, where 0.45 was allowed and predicting none gives 0.94. Under half of the large changes had the right sign. The drops' works were divided by 0.78, for temperature. A real drop lies on the products of its reaction, while this film lies on the unreacted crystal. The angle was not scored, and the height and any barrier are unchecked.", "properties": {}}, "warnings": ["The film is perfectly ordered, and none of its elements is let gather at a face. Its contact angle is only formal."], "work_of_adhesion_J_per_m2": 4.64, "work_to_part_J_per_m2": 4.64, "work_to_part_before_sides_relax_J_per_m2": 5.33, "work_to_part_by_PET_MAD_J_per_m2": 4.11, "given_back_as_sides_relax_J_per_m2": {"film": 0.57, "ceramic": 0.12}, "contact_angle_degrees": 44, "metal_surface_energy_J_per_m2": 2.7, "ceramic_surface_energy_mean_of_both_faces_J_per_m2": 2.26, "first_layer_above_highest_ceramic_atom_angstrom": 2.08, "first_layer_to_nearest_ceramic_atom": {"Al–Si": {"least_angstrom": 2.69, "mean_angstrom": 3.12, "film_atoms": 8, "film_atoms_near_the_least": 4, "near_means_within_angstrom": 0.35}, "Al–Ti": {"least_angstrom": 2.56, "mean_angstrom": 2.85, "film_atoms": 8, "film_atoms_near_the_least": 5, "near_means_within_angstrom": 0.35}, "Ru–Si": {"least_angstrom": 2.27, "mean_angstrom": 2.31, "film_atoms": 8, "film_atoms_near_the_least": 8, "near_means_within_angstrom": 0.35}, "Ru–Ti": {"least_angstrom": 2.84, "mean_angstrom": 2.96, "film_atoms": 8, "film_atoms_near_the_least": 8, "near_means_within_angstrom": 0.35}}, "in_the_top_angstrom_of_a_cell_of_the_bare_face": "1 Ti and 2 Si", "area_angstrom2": 97.9, "film_principal_strains": [-0.0028, -0.0207], "angle_as_laid_between_film_shortest_in_plane_bond_and_face_shortest_repeat_degrees": 5.8, "k_mesh": [3, 2, 1], "crystals": ["TiSi₂ is indexed in Fddd, with a = 4.771 Å, b = 8.210 Å, c = 8.514 Å, as DFT relaxed it. It started from the Crystallography Open Database's entry 1532210, which PET-MAD relaxed first.", "RuAl is indexed in Pm-3m, with a = 2.977 Å, as DFT relaxed it. It started from the Crystallography Open Database's entry 1527371, which PET-MAD relaxed first."], "structure_relaxed_by_PET_MAD": {"cell_angstrom": [[0.046, 8.25, 0.0], [-11.846, 4.125, 0.0], [0.0, 0.0, 26.044]], "elements": ["Si", "Si", "Si", "Si", "Si", "Si", "Si", "Si", "Si", "Si", "Ti", "Ti", "Ti", "Ti", "Ti", "Ti", "Ti", "Ti", "Ti", "Ti", "Si", "Si", "Si", "Si", "Si", "Si", "Si", "Si", "Si", "Si", "Ti", "Ti", "Ti", "Ti", "Ti", "Si", "Si", "Si", "Si", "Si", "Si", "Si", "Si", "Si", "Si", "Ti", "Ti", "Ti", "Ti", "Ti", "Si", "Si", "Si", "Si", "Si", "Si", "Si", "Si", "Si", "Si", "Al", "Al", "Al", "Al", "Al", "Al", "Al", "Al", "Ru", "Ru", "Ru", "Ru", "Ru", "Ru", "Ru", "Ru", "Al", "Al", "Al", "Al", "Al", "Al", "Al", "Al", "Ru", "Ru", "Ru", "Ru", "Ru", "Ru", "Ru", "Ru", "Al", "Al", "Al", "Al", "Al", "Al", "Al", "Al", "Ru", "Ru", "Ru", "Ru", "Ru", "Ru", "Ru", "Ru", "Al", "Al", "Al", "Al", "Al", "Al", "Al", "Al", "Ru", "Ru", "Ru", "Ru", "Ru", "Ru", "Ru", "Ru"], "positions_angstrom": [[-5.88, 4.732, 5.513], [-8.231, 8.857, 5.513], [-10.628, 4.732, 5.513], [-1.132, 4.732, 5.513], [-3.483, 8.857, 5.513], [-5.922, 7.643, 5.513], [-8.319, 3.518, 5.513], [-10.67, 7.643, 5.513], [-1.174, 7.643, 5.513], [-3.571, 3.518, 5.513], [-8.274, 6.187, 5.5], [-10.625, 10.312, 5.5], [-1.176, 2.062, 5.5], [-3.527, 6.187, 5.5], [-5.878, 10.312, 5.5], [-5.9, 6.187, 7.63], [-8.251, 10.312, 7.63], [-10.648, 6.187, 7.63], [-1.152, 6.187, 7.63], [-3.549, 2.062, 7.63], [-8.295, 7.579, 7.63], [-10.646, 11.704, 7.63], [-1.196, 3.454, 7.63], [-3.547, 7.579, 7.63], [-5.944, 3.454, 7.63], [-3.505, 4.796, 7.63], [-5.856, 8.92, 7.63], [-8.253, 4.796, 7.63], [-10.604, 8.92, 7.63], [-1.154, 0.671, 7.63], [-4.722, 4.124, 9.708], [-7.063, 8.249, 9.837], [-9.47, 4.122, 9.862], [0.014, 4.119, 9.836], [-2.329, 8.245, 9.707], [-4.704, 6.865, 9.718], [-7.095, 2.733, 9.803], [-9.433, 6.842, 9.841], [-11.777, 10.967, 9.797], [-2.328, 2.735, 9.711], [-7.12, 5.525, 9.794], [-9.464, 9.65, 9.837], [-0.001, 1.383, 9.798], [-2.345, 5.5, 9.714], [-4.724, 9.634, 9.709], [-4.688, 8.248, 11.801], [-7.032, 4.125, 11.906], [-9.453, 8.249, 11.931], [-0.021, 8.246, 11.905], [-2.362, 4.119, 11.8], [-4.603, 5.511, 11.745], [-6.907, 9.709, 12.004], [-9.487, 5.584, 12.06], [-0.172, 5.588, 12.007], [-2.471, 1.379, 11.738], [-6.882, 6.783, 12.007], [-9.414, 10.913, 12.058], [-11.995, 6.784, 12.004], [-2.441, 6.856, 11.74], [-4.622, 2.738, 11.737], [-3.457, 8.251, 14.282], [-3.556, 12.377, 14.28], [-6.481, 12.374, 14.433], [-6.55, 8.25, 14.288], [-9.429, 12.374, 14.32], [-9.406, 16.499, 14.472], [-12.377, 12.376, 14.432], [-12.307, 16.501, 14.289], [-1.903, 10.335, 13.871], [-1.928, 6.172, 13.892], [-5.086, 14.456, 13.888], [-5.107, 10.291, 13.874], [-7.998, 14.428, 13.952], [-8.014, 10.321, 13.98], [-10.842, 14.429, 13.982], [-10.86, 10.322, 13.952], [-3.506, 10.313, 16.248], [-3.482, 14.438, 16.249], [-6.451, 14.44, 16.294], [-6.473, 10.31, 16.296], [-9.416, 14.44, 16.321], [-9.44, 10.31, 16.321], [-12.383, 14.44, 16.296], [-12.406, 10.311, 16.295], [-2.045, 8.252, 16.319], [-2.012, 12.375, 16.268], [-4.966, 12.376, 16.319], [-4.999, 8.251, 16.269], [-7.961, 12.376, 16.347], [-7.948, 8.25, 16.351], [-10.896, 12.374, 16.347], [-10.908, 16.501, 16.352], [-3.517, 8.25, 18.439], [-3.494, 12.375, 18.439], [-6.461, 12.375, 18.439], [-6.484, 8.25, 18.439], [-9.429, 12.375, 18.439], [-9.406, 16.5, 18.439], [-12.396, 12.375, 18.439], [-12.373, 16.5, 18.439], [-2.022, 10.312, 18.439], [-2.045, 6.188, 18.439], [-4.966, 14.437, 18.439], [-4.989, 10.312, 18.439], [-7.933, 14.437, 18.439], [-7.956, 10.312, 18.439], [-10.901, 14.437, 18.439], [-10.924, 10.312, 18.439], [-3.506, 10.312, 20.544], [-3.482, 14.437, 20.544], [-6.45, 14.437, 20.544], [-6.473, 10.312, 20.544], [-9.417, 14.437, 20.544], [-9.44, 10.312, 20.544], [-12.384, 14.437, 20.544], [-12.408, 10.312, 20.544], [-2.033, 8.25, 20.544], [-2.01, 12.375, 20.544], [-4.978, 12.375, 20.544], [-5.001, 8.25, 20.544], [-7.945, 12.375, 20.544], [-7.968, 8.25, 20.544], [-10.912, 12.375, 20.544], [-10.889, 16.5, 20.544]]}, "structure_relaxed_by_DFT": {"cell_angstrom": [[0.046, 8.25, 0.0], [-11.846, 4.125, 0.0], [0.0, 0.0, 26.044]], "elements": ["Si", "Si", "Si", "Si", "Si", "Si", "Si", "Si", "Si", "Si", "Ti", "Ti", "Ti", "Ti", "Ti", "Ti", "Ti", "Ti", "Ti", "Ti", "Si", "Si", "Si", "Si", "Si", "Si", "Si", "Si", "Si", "Si", "Ti", "Ti", "Ti", "Ti", "Ti", "Si", "Si", "Si", "Si", "Si", "Si", "Si", "Si", "Si", "Si", "Ti", "Ti", "Ti", "Ti", "Ti", "Si", "Si", "Si", "Si", "Si", "Si", "Si", "Si", "Si", "Si", "Al", "Al", "Al", "Al", "Al", "Al", "Al", "Al", "Ru", "Ru", "Ru", "Ru", "Ru", "Ru", "Ru", "Ru", "Al", "Al", "Al", "Al", "Al", "Al", "Al", "Al", "Ru", "Ru", "Ru", "Ru", "Ru", "Ru", "Ru", "Ru", "Al", "Al", "Al", "Al", "Al", "Al", "Al", "Al", "Ru", "Ru", "Ru", "Ru", "Ru", "Ru", "Ru", "Ru", "Al", "Al", "Al", "Al", "Al", "Al", "Al", "Al", "Ru", "Ru", "Ru", "Ru", "Ru", "Ru", "Ru", "Ru"], "positions_angstrom": [[-5.88, 4.732, 5.513], [-8.231, 8.857, 5.513], [-10.628, 4.732, 5.513], [-1.132, 4.732, 5.513], [-3.483, 8.857, 5.513], [-5.922, 7.643, 5.513], [-8.319, 3.518, 5.513], [-10.67, 7.643, 5.513], [-1.174, 7.643, 5.513], [-3.571, 3.518, 5.513], [-8.274, 6.187, 5.5], [-10.625, 10.312, 5.5], [-1.176, 2.062, 5.5], [-3.527, 6.187, 5.5], [-5.878, 10.312, 5.5], [-5.9, 6.187, 7.63], [-8.251, 10.312, 7.63], [-10.648, 6.187, 7.63], [-1.152, 6.187, 7.63], [-3.549, 2.062, 7.63], [-8.295, 7.579, 7.63], [-10.646, 11.704, 7.63], [-1.196, 3.454, 7.63], [-3.547, 7.579, 7.63], [-5.944, 3.454, 7.63], [-3.505, 4.796, 7.63], [-5.856, 8.92, 7.63], [-8.253, 4.796, 7.63], [-10.604, 8.92, 7.63], [-1.154, 0.671, 7.63], [-4.717, 4.132, 9.705], [-7.045, 8.242, 9.832], [-9.472, 4.124, 9.859], [-0.006, 4.13, 9.831], [-2.334, 8.24, 9.704], [-4.689, 6.848, 9.74], [-7.099, 2.715, 9.813], [-9.438, 6.83, 9.838], [-11.777, 10.95, 9.796], [-2.342, 2.733, 9.726], [-7.12, 5.548, 9.797], [-9.46, 9.667, 9.838], [0.001, 1.408, 9.812], [-2.363, 5.524, 9.739], [-4.71, 9.64, 9.726], [-4.736, 8.25, 11.842], [-7.076, 4.128, 11.888], [-9.448, 8.249, 11.92], [0.027, 8.243, 11.888], [-2.314, 4.122, 11.842], [-4.614, 5.485, 11.757], [-6.945, 9.703, 11.98], [-9.5, 5.585, 12.039], [-0.161, 5.58, 11.983], [-2.45, 1.324, 11.732], [-6.891, 6.792, 11.984], [-9.399, 10.912, 12.038], [-11.952, 6.794, 11.978], [-2.435, 6.889, 11.755], [-4.641, 2.798, 11.734], [-3.448, 8.248, 14.289], [-3.564, 12.375, 14.287], [-6.476, 12.374, 14.434], [-6.561, 8.246, 14.276], [-9.429, 12.374, 14.302], [-9.406, 16.499, 14.477], [-12.382, 12.374, 14.433], [-12.297, 16.502, 14.276], [-1.902, 10.354, 13.804], [-1.926, 6.155, 13.866], [-5.086, 14.468, 13.867], [-5.112, 10.27, 13.803], [-8.004, 14.422, 13.906], [-8.01, 10.325, 13.957], [-10.847, 14.423, 13.957], [-10.853, 10.326, 13.906], [-3.506, 10.312, 16.239], [-3.483, 14.436, 16.236], [-6.452, 14.439, 16.282], [-6.474, 10.308, 16.284], [-9.417, 14.438, 16.305], [-9.441, 10.309, 16.305], [-12.384, 14.44, 16.284], [-12.406, 10.309, 16.281], [-2.047, 8.251, 16.303], [-2.014, 12.371, 16.248], [-4.965, 12.372, 16.303], [-4.998, 8.252, 16.249], [-7.962, 12.375, 16.324], [-7.948, 8.249, 16.331], [-10.897, 12.373, 16.323], [-10.911, 16.5, 16.33], [-3.517, 8.249, 18.411], [-3.494, 12.374, 18.411], [-6.462, 12.374, 18.411], [-6.485, 8.249, 18.411], [-9.429, 12.374, 18.411], [-9.406, 16.499, 18.411], [-12.396, 12.374, 18.411], [-12.373, 16.499, 18.411], [-2.022, 10.312, 18.411], [-2.045, 6.187, 18.411], [-4.966, 14.437, 18.411], [-4.99, 10.312, 18.411], [-7.934, 14.437, 18.411], [-7.957, 10.312, 18.411], [-10.901, 14.437, 18.411], [-10.924, 10.312, 18.411], [-3.506, 10.312, 20.516], [-3.483, 14.437, 20.516], [-6.45, 14.437, 20.516], [-6.473, 10.312, 20.516], [-9.418, 14.437, 20.516], [-9.441, 10.312, 20.516], [-12.385, 14.437, 20.516], [-12.408, 10.312, 20.516], [-2.034, 8.249, 20.516], [-2.011, 12.374, 20.516], [-4.978, 12.374, 20.516], [-5.001, 8.249, 20.516], [-7.945, 12.374, 20.516], [-7.968, 8.249, 20.516], [-10.913, 12.374, 20.516], [-10.89, 16.499, 20.516]]}, "notes_on_the_results": {"warnings": ["The ceramic itself would cleave for less than the work of adhesion, at 4.52 J/m².", "By PET-MAD's energies of known phases, these two would react, by 0.14 eV an atom. This is their contact before any new phase has grown."]}, "run_times": ["search of a film's placings with PET-MAD (124 atoms): 85 s on 16 vCPUs (AMD EPYC).", "r²SCAN+rVV10 relaxation of a slab, 5 runs (60 to 124 atoms): 37 to 400 s each on 16 vCPUs (AMD EPYC, Intel Xeon)."]}